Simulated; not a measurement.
{"material": "amorphous Ta₀.₇Ga₀.₃O₂.₂ on GaN", "family": "amorphous insulators on GaN and silicon carbide", "design": {"channel": "GaN", "host": "Ta", "guest": "Ga", "share": 0.3, "nitrogen": 0}, "what": "one periodic stack of amorphous Ta₀.₇Ga₀.₃O₂.₂ and GaN(0001), with two interfaces", "formula": "Ga130Ta24H18N120O84", "method": "Quenched from the melt with the learned potential PET-MAD, and partly relaxed in r²SCAN with the channel's inner planes held. The barriers use this stack's line-up, HSE06 edges for the channel, and dielectric-dependent PBE0 edges for the vibrating glass. The channel is two mirrored halves, whose backs are capped with hydrogen and face each other across a gap.", "check_against_measurements": {"summary": "Barriers for holes were compared with 18 photoemission values from three groups, mostly of simple oxides on GaN. A change of insulator within one group's values was 0.63 eV off, against 1.03 eV for predicting no change, but among the metal oxides alone it was hardly better than predicting no change. Barriers for electrons failed the same check (1.6 eV off, no better than no change), and oxynitrides, the interface's own dipole and the other properties are unchecked.", "properties": {"barrier for holes": {"bar": "missed, with an error in a change of 0.63 eV, where 0.5 was allowed and predicting no change gives 1.03", "least_change_taken_as_resolved": "0.65 eV"}}, "failed": {"barrier for electrons": "an error in a change of 1.63 eV, against a bar of 0.50 and 1.60 for predicting no change"}}, "known_limit": "Against 12 measured cases on GaN and SiC, ten of this method's conduction edges were within about 0.8 eV, as often high as low. MgO's was about 3 eV too low, and that of an oxide of Al and Ti 1.5 eV too high. So a change in the barrier for electrons between insulators was no better than predicting none.", "caveats": ["By our own rule, a cell is partly crystallised if its cations' strongest Bragg peak is over half a perfect crystal's. Glassy ones have 0.15 to 0.4 of it, and some lie between.", "The hybrid's gaps of these glasses can miss those of real films by about 2 eV either way. Silica's is 9.9 eV against a measured 8.9 (Afanas'ev and Stesmans, 2000), and MgO's barriers on GaN are 2.3 eV for holes and 0.1 for electrons, against a measured 1.2 and 2.8 (Supardan and colleagues, 2019)."], "against_photoemission": "This very pair wasn't compared. In the check's Ta₂O₅ on GaN, the insulator's conduction edge over the channel's valence edge is 0.78 eV above one group's measured value, and the barrier for holes is 0.44 eV above one group's measured value. This design may miss by another amount.", "quench_ps": 13.8, "partly_crystallised": false, "strongest_bragg_peak_of_the_cations": 0.452, "barriers_ev": {"electrons": 1.304, "holes": 1.596}, "r2scan_gap_at_one_k_point_ev": 2.246, "largest_force_left_ev_angstrom": 0.175, "structure_from_learned_potential": {"lattice_angstrom": [[9.567, 5.524, 0.0], [-9.567, 5.524, 0.0], [0.0, 0.0, 48.024]], "sites_fractional": [["Ga", 0.0027, 0.501, 0.584], ["Ga", 0.1646, 0.8305, 0.5845], ["Ga", 0.0008, 0.9956, 0.5859], ["Ga", 0.1691, 0.3306, 0.5828], ["Ga", 0.334, 0.6668, 0.5844], ["Ga", 0.3346, 0.1643, 0.5849], ["Ga", 0.5004, 0.5019, 0.5837], ["Ga", 0.6644, 0.8284, 0.5833], ["Ga", 0.4966, 0.003, 0.5855], ["Ga", 0.675, 0.3372, 0.5846], ["Ga", 0.8316, 0.6678, 0.5826], ["Ga", 0.8294, 0.1617, 0.5852], ["N", 0.1678, 0.6658, 0.5709], ["N", 0.3309, 0.9965, 0.5709], ["N", 0.1671, 0.163, 0.5715], ["N", 0.3329, 0.4995, 0.5701], ["N", 0.4987, 0.8357, 0.5714], ["N", 0.5043, 0.3346, 0.5723], ["N", 0.6647, 0.6656, 0.5694], ["N", 0.8339, 0.9988, 0.5722], ["N", 0.6668, 0.1658, 0.5713], ["N", 0.8383, 0.5034, 0.5703], ["N", 0.001, 0.8331, 0.5699], ["N", 0.9972, 0.3279, 0.5718], ["Ga", 0.1669, 0.6669, 0.5303], ["Ga", 0.333, 0.9991, 0.5305], ["Ga", 0.1666, 0.1653, 0.5306], ["Ga", 0.3337, 0.5005, 0.53], ["Ga", 0.4994, 0.8339, 0.5307], ["Ga", 0.5008, 0.3336, 0.5309], ["Ga", 0.6665, 0.6666, 0.5295], ["Ga", 0.834, 0.0001, 0.5308], ["Ga", 0.6666, 0.1662, 0.5305], ["Ga", 0.8342, 0.5006, 0.53], ["Ga", 0.0005, 0.8336, 0.5301], ["Ga", 0.9992, 0.3323, 0.5305], ["N", 0.0, 0.5, 0.5168], ["N", 0.1667, 0.8333, 0.5168], ["N", 0.0, 0.0, 0.5168], ["N", 0.1667, 0.3333, 0.5168], ["N", 0.3333, 0.6667, 0.5168], ["N", 0.3333, 0.1667, 0.5168], ["N", 0.5, 0.5, 0.5168], ["N", 0.6667, 0.8333, 0.5168], ["N", 0.5, 0.0, 0.5168], ["N", 0.6667, 0.3333, 0.5168], ["N", 0.8333, 0.6667, 0.5168], ["N", 0.8333, 0.1667, 0.5168], ["Ga", 0.0, 0.5, 0.4761], ["Ga", 0.1667, 0.8333, 0.4761], ["Ga", 0.0, 0.0, 0.4761], ["Ga", 0.1667, 0.3333, 0.4761], ["Ga", 0.3333, 0.6667, 0.4761], ["Ga", 0.3333, 0.1667, 0.4761], ["Ga", 0.5, 0.5, 0.4761], ["Ga", 0.6667, 0.8333, 0.4761], ["Ga", 0.5, 0.0, 0.4761], ["Ga", 0.6667, 0.3333, 0.4761], ["Ga", 0.8333, 0.6667, 0.4761], ["Ga", 0.8333, 0.1667, 0.4761], ["N", 0.1667, 0.6667, 0.4627], ["N", 0.3333, 1.0, 0.4627], ["N", 0.1667, 0.1667, 0.4627], ["N", 0.3333, 0.5, 0.4627], ["N", 0.5, 0.8333, 0.4627], ["N", 0.5, 0.3333, 0.4627], ["N", 0.6667, 0.6667, 0.4627], ["N", 0.8333, 1.0, 0.4627], ["N", 0.6667, 0.1667, 0.4627], ["N", 0.8333, 0.5, 0.4627], ["N", 0.0, 0.8333, 0.4627], ["N", 1.0, 0.3333, 0.4627], ["Ga", 0.1667, 0.6667, 0.422], ["Ga", 0.3333, 1.0, 0.422], ["Ga", 0.1667, 0.1667, 0.422], ["Ga", 0.3333, 0.5, 0.422], ["Ga", 0.5, 0.8333, 0.422], ["Ga", 0.5, 0.3333, 0.422], ["Ga", 0.6667, 0.6667, 0.422], ["Ga", 0.8333, 1.0, 0.422], ["Ga", 0.6667, 0.1667, 0.422], ["Ga", 0.8333, 0.5, 0.422], ["Ga", 0.0, 0.8333, 0.422], ["Ga", 1.0, 0.3333, 0.422], ["N", 0.0, 0.5, 0.4087], ["N", 0.1667, 0.8333, 0.4087], ["N", 0.0, 0.0, 0.4087], ["N", 0.1667, 0.3333, 0.4087], ["N", 0.3333, 0.6667, 0.4087], ["N", 0.3333, 0.1667, 0.4087], ["N", 0.5, 0.5, 0.4087], ["N", 0.6667, 0.8333, 0.4087], ["N", 0.5, 0.0, 0.4087], ["N", 0.6667, 0.3333, 0.4087], ["N", 0.8333, 0.6667, 0.4087], ["N", 0.8333, 0.1667, 0.4087], ["Ga", 0.0, 0.5, 0.3679], ["Ga", 0.1667, 0.8333, 0.3679], ["Ga", 0.0, 0.0, 0.3679], ["Ga", 0.1667, 0.3333, 0.3679], ["Ga", 0.3333, 0.6667, 0.3679], ["Ga", 0.3333, 0.1667, 0.3679], ["Ga", 0.5, 0.5, 0.3679], ["Ga", 0.6667, 0.8333, 0.3679], ["Ga", 0.5, 0.0, 0.3679], ["Ga", 0.6667, 0.3333, 0.3679], ["Ga", 0.8333, 0.6667, 0.3679], ["Ga", 0.8333, 0.1667, 0.3679], ["N", 0.1667, 0.6667, 0.3546], ["N", 0.3333, 1.0, 0.3546], ["N", 0.1667, 0.1667, 0.3546], ["N", 0.3333, 0.5, 0.3546], ["N", 0.5, 0.8333, 0.3546], ["N", 0.5, 0.3333, 0.3546], ["N", 0.6667, 0.6667, 0.3546], ["N", 0.8333, 1.0, 0.3546], ["N", 0.6667, 0.1667, 0.3546], ["N", 0.8333, 0.5, 0.3546], ["N", 0.0, 0.8333, 0.3546], ["N", 1.0, 0.3333, 0.3546], ["H", 0.3333, 1.0, 0.3333], ["H", 0.1667, 0.1667, 0.3333], ["H", 0.3333, 0.5, 0.3333], ["H", 0.5, 0.8333, 0.3333], ["H", 0.6667, 0.6667, 0.3333], ["H", 0.6667, 0.1667, 0.3333], ["H", 0.8333, 0.5, 0.3333], ["H", 0.0, 0.8333, 0.3333], ["H", 1.0, 0.3333, 0.3333], ["Ga", 0.9971, 0.5021, 0.0001], ["Ga", 0.1649, 0.8377, 0.0011], ["Ga", 0.9942, 0.004, 0.9987], ["Ga", 0.1643, 0.3411, 0.9995], ["Ga", 0.3342, 0.6714, 0.0006], ["Ga", 0.3301, 0.1722, 0.0011], ["Ga", 0.4998, 0.5056, 0.0021], ["Ga", 0.6639, 0.8383, 0.001], ["Ga", 0.4981, 0.0043, 0.0016], ["Ga", 0.6613, 0.338, 0.9997], ["Ga", 0.8287, 0.67, 0.001], ["Ga", 0.8289, 0.1677, 0.0002], ["N", 0.1653, 0.6693, 0.0129], ["N", 0.3297, 0.004, 0.0134], ["N", 0.1609, 0.171, 0.0125], ["N", 0.3326, 0.5045, 0.0141], ["N", 0.4981, 0.8371, 0.0145], ["N", 0.4966, 0.3375, 0.0148], ["N", 0.6664, 0.6725, 0.0141], ["N", 0.8297, 0.0024, 0.0142], ["N", 0.6643, 0.1729, 0.0131], ["N", 0.8307, 0.5036, 0.0131], ["N", 0.9969, 0.8376, 0.013], ["N", 0.995, 0.3361, 0.0131], ["Ga", 0.1667, 0.6667, 0.0539], ["Ga", 0.333, 0.0006, 0.0542], ["Ga", 0.1654, 0.1672, 0.0535], ["Ga", 0.3331, 0.5003, 0.0543], ["Ga", 0.5, 0.8334, 0.0545], ["Ga", 0.5, 0.3338, 0.0546], ["Ga", 0.6669, 0.6676, 0.0545], ["Ga", 0.8332, 0.0003, 0.0541], ["Ga", 0.6669, 0.1679, 0.0539], ["Ga", 0.8328, 0.5001, 0.0539], ["Ga", 0.9994, 0.8344, 0.0538], ["Ga", 0.9994, 0.3335, 0.0538], ["N", 0.0, 0.5, 0.0674], ["N", 0.1667, 0.8333, 0.0674], ["N", 0.0, 0.0, 0.0674], ["N", 0.1667, 0.3333, 0.0674], ["N", 0.3333, 0.6667, 0.0674], ["N", 0.3333, 0.1667, 0.0674], ["N", 0.5, 0.5, 0.0674], ["N", 0.6667, 0.8333, 0.0674], ["N", 0.5, 0.0, 0.0674], ["N", 0.6667, 0.3333, 0.0674], ["N", 0.8333, 0.6667, 0.0674], ["N", 0.8333, 0.1667, 0.0674], ["Ga", 0.0, 0.5, 0.1082], ["Ga", 0.1667, 0.8333, 0.1082], ["Ga", 0.0, 0.0, 0.1082], ["Ga", 0.1667, 0.3333, 0.1082], ["Ga", 0.3333, 0.6667, 0.1082], ["Ga", 0.3333, 0.1667, 0.1082], ["Ga", 0.5, 0.5, 0.1082], ["Ga", 0.6667, 0.8333, 0.1082], ["Ga", 0.5, 0.0, 0.1082], ["Ga", 0.6667, 0.3333, 0.1082], ["Ga", 0.8333, 0.6667, 0.1082], ["Ga", 0.8333, 0.1667, 0.1082], ["N", 0.1667, 0.6667, 0.1215], ["N", 0.3333, 1.0, 0.1215], ["N", 0.1667, 0.1667, 0.1215], ["N", 0.3333, 0.5, 0.1215], ["N", 0.5, 0.8333, 0.1215], ["N", 0.5, 0.3333, 0.1215], ["N", 0.6667, 0.6667, 0.1215], ["N", 0.8333, 1.0, 0.1215], ["N", 0.6667, 0.1667, 0.1215], ["N", 0.8333, 0.5, 0.1215], ["N", 0.0, 0.8333, 0.1215], ["N", 1.0, 0.3333, 0.1215], ["Ga", 0.1667, 0.6667, 0.1622], ["Ga", 0.3333, 1.0, 0.1622], ["Ga", 0.1667, 0.1667, 0.1622], ["Ga", 0.3333, 0.5, 0.1622], ["Ga", 0.5, 0.8333, 0.1622], ["Ga", 0.5, 0.3333, 0.1622], ["Ga", 0.6667, 0.6667, 0.1622], ["Ga", 0.8333, 1.0, 0.1622], ["Ga", 0.6667, 0.1667, 0.1622], ["Ga", 0.8333, 0.5, 0.1622], ["Ga", 0.0, 0.8333, 0.1622], ["Ga", 1.0, 0.3333, 0.1622], ["N", 0.0, 0.5, 0.1756], ["N", 0.1667, 0.8333, 0.1756], ["N", 0.0, 0.0, 0.1756], ["N", 0.1667, 0.3333, 0.1756], ["N", 0.3333, 0.6667, 0.1756], ["N", 0.3333, 0.1667, 0.1756], ["N", 0.5, 0.5, 0.1756], ["N", 0.6667, 0.8333, 0.1756], ["N", 0.5, 0.0, 0.1756], ["N", 0.6667, 0.3333, 0.1756], ["N", 0.8333, 0.6667, 0.1756], ["N", 0.8333, 0.1667, 0.1756], ["Ga", 0.0, 0.5, 0.2163], ["Ga", 0.1667, 0.8333, 0.2163], ["Ga", 0.0, 0.0, 0.2163], ["Ga", 0.1667, 0.3333, 0.2163], ["Ga", 0.3333, 0.6667, 0.2163], ["Ga", 0.3333, 0.1667, 0.2163], ["Ga", 0.5, 0.5, 0.2163], ["Ga", 0.6667, 0.8333, 0.2163], ["Ga", 0.5, 0.0, 0.2163], ["Ga", 0.6667, 0.3333, 0.2163], ["Ga", 0.8333, 0.6667, 0.2163], ["Ga", 0.8333, 0.1667, 0.2163], ["N", 0.1667, 0.6667, 0.2297], ["N", 0.3333, 1.0, 0.2297], ["N", 0.1667, 0.1667, 0.2297], ["N", 0.3333, 0.5, 0.2297], ["N", 0.5, 0.8333, 0.2297], ["N", 0.5, 0.3333, 0.2297], ["N", 0.6667, 0.6667, 0.2297], ["N", 0.8333, 1.0, 0.2297], ["N", 0.6667, 0.1667, 0.2297], ["N", 0.8333, 0.5, 0.2297], ["N", 0.0, 0.8333, 0.2297], ["N", 1.0, 0.3333, 0.2297], ["H", 0.3333, 1.0, 0.2509], ["H", 0.1667, 0.1667, 0.2509], ["H", 0.3333, 0.5, 0.2509], ["H", 0.5, 0.8333, 0.2509], ["H", 0.6667, 0.6667, 0.2509], ["H", 0.6667, 0.1667, 0.2509], ["H", 0.8333, 0.5, 0.2509], ["H", 0.0, 0.8333, 0.2509], ["H", 1.0, 0.3333, 0.2509], ["O", 0.9665, 0.0035, 0.9612], ["Ta", 0.9905, 0.6814, 0.9442], ["O", 0.4225, 0.1945, 0.8603], ["O", 0.487, 0.2522, 0.7412], ["O", 0.1362, 0.807, 0.6227], ["O", 0.3709, 0.5191, 0.8236], ["O", 0.4943, 0.7833, 0.722], ["O", 0.8233, 0.1456, 0.9627], ["O", 0.6601, 0.9809, 0.9193], ["O", 0.3422, 0.2021, 0.9637], ["O", 0.7221, 0.4985, 0.7152], ["O", 0.6328, 0.3566, 0.9628], ["Ta", 0.2188, 0.7362, 0.885], ["Ta", 0.6606, 0.6829, 0.9347], ["O", 0.34, 0.3867, 0.9246], ["O", 0.4949, 0.683, 0.9204], ["O", 0.2455, 0.9668, 0.7244], ["O", 0.0372, 0.6887, 0.9063], ["Ga", 0.1424, 0.0091, 0.6991], ["Ta", 0.9854, 0.8047, 0.6406], ["O", 0.2723, 0.2105, 0.8207], ["Ta", 0.4746, 0.6457, 0.7459], ["O", 0.0333, 0.0775, 0.7147], ["Ta", 0.3912, 0.0595, 0.7486], ["O", 0.4899, 0.9808, 0.964], ["O", 0.9557, 0.1616, 0.91], ["Ta", 0.1227, 0.3703, 0.7696], ["Ta", 0.1973, 0.4778, 0.6431], ["Ga", 0.5636, 0.9516, 0.6997], ["O", 0.8072, 0.7021, 0.8067], ["O", 0.9524, 0.266, 0.8469], ["O", 0.5533, 0.3371, 0.6616], ["Ga", 0.7405, 0.5089, 0.8087], ["O", 0.0637, 0.9711, 0.8255], ["O", 0.3228, 0.6496, 0.6229], ["O", 0.5677, 0.85, 0.6677], ["O", 0.6413, 0.8258, 0.6216], ["O", 0.6277, 0.5246, 0.9142], ["O", 0.6447, 0.7414, 0.8499], ["Ta", 0.8931, 0.1109, 0.7246], ["O", 0.21, 0.2617, 0.7667], ["O", 0.8987, 0.6117, 0.6632], ["O", 0.2045, 0.5662, 0.9094], ["O", 0.0199, 0.872, 0.6774], ["Ga", 0.632, 0.9754, 0.6382], ["O", 0.4485, 0.475, 0.8751], ["O", 0.3548, 0.1497, 0.6218], ["O", 0.8078, 0.1458, 0.6284], ["O", 0.6561, 0.8337, 0.9621], ["O", 0.7735, 0.9887, 0.7517], ["Ta", 0.4556, 0.6204, 0.8545], ["Ga", 0.0067, 0.4412, 0.8324], ["O", 0.172, 0.4082, 0.9642], ["Ta", 0.1227, 0.0856, 0.7886], ["O", 0.9902, 0.9359, 0.7682], ["O", 0.5112, 0.0272, 0.6242], ["Ta", 0.5538, 0.3749, 0.8773], ["Ta", 0.4954, 0.8643, 0.9375], ["O", 0.9848, 0.5329, 0.9617], ["O", 0.8929, 0.736, 0.8617], ["O", 0.2767, 0.5361, 0.7561], ["O", 0.474, 0.503, 0.7248], ["Ta", 0.8465, 0.032, 0.937], ["O", 0.8641, 0.0093, 0.8529], ["Ta", 0.5959, 0.9687, 0.7728], ["Ta", 0.5943, 0.4508, 0.7467], ["O", 0.3593, 0.688, 0.962], ["Ga", 0.9884, 0.1628, 0.8736], ["Ga", 0.8022, 0.8155, 0.7745], ["O", 0.9796, 0.2928, 0.742], ["Ta", 0.2318, 0.0714, 0.8522], ["Ta", 0.4801, 0.3423, 0.9422], ["O", 0.7949, 0.9169, 0.8051], ["O", 0.6481, 0.6242, 0.6706], ["O", 0.0842, 0.4567, 0.799], ["O", 0.2775, 0.071, 0.7772], ["O", 0.1896, 0.3398, 0.6214], ["O", 0.7208, 0.4527, 0.7734], ["O", 0.6752, 0.6818, 0.7519], ["O", 0.7459, 0.3543, 0.6201], ["O", 0.4936, 0.0474, 0.6799], ["Ta", 0.5294, 0.6616, 0.6495], ["O", 0.8217, 0.6833, 0.6199], ["O", 0.5174, 0.5272, 0.9634], ["Ta", 0.4333, 0.1465, 0.6561], ["O", 0.5317, 0.7798, 0.7791], ["O", 0.5824, 0.431, 0.8327], ["O", 0.8007, 0.8394, 0.918], ["O", 0.1354, 0.8245, 0.9624], ["O", 0.7413, 0.43, 0.8787], ["O", 0.0724, 0.5788, 0.8613], ["O", 0.9989, 0.9656, 0.6233], ["Ta", 0.2948, 0.5197, 0.9361], ["O", 0.7029, 0.0974, 0.8007], ["O", 0.8687, 0.4892, 0.8289], ["O", 0.4947, 0.2567, 0.9093], ["O", 0.4826, 0.4607, 0.7778], ["O", 0.5053, 0.5395, 0.621], ["O", 0.8256, 0.6774, 0.9597], ["O", 0.2883, 0.1286, 0.6775], ["O", 0.0387, 0.3746, 0.6664], ["O", 0.1429, 0.1323, 0.875], ["O", 0.0282, 0.4815, 0.6224], ["Ga", 0.4209, 0.3857, 0.8115], ["O", 0.7647, 0.0721, 0.6972], ["Ta", 0.7231, 0.495, 0.6766], ["Ta", 0.8412, 0.8341, 0.8374], ["Ta", 0.8668, 0.3323, 0.6445], ["O", 0.2215, 0.897, 0.8665], ["O", 0.5587, 0.0389, 0.7368], ["O", 0.3577, 0.7135, 0.8641], ["O", 0.0129, 0.1858, 0.7961], ["Ga", 0.8556, 0.1078, 0.8185], ["O", 0.3509, 0.8453, 0.9128], ["Ga", 0.9005, 0.5764, 0.8645], ["O", 0.4263, 0.9633, 0.78], ["O", 0.3528, 0.5449, 0.6681], ["O", 0.7787, 0.3433, 0.6759]]}, "structure_after_r2scan": {"lattice_angstrom": [[9.567, 5.524, 0.0], [-9.567, 5.524, 0.0], [0.0, 0.0, 48.024]], "sites_fractional": [["Ga", 0.0045, 0.4993, 0.5827], ["Ga", 0.1655, 0.8284, 0.5828], ["Ga", 0.0023, 0.9956, 0.5858], ["Ga", 0.1691, 0.3305, 0.5826], ["Ga", 0.3332, 0.6657, 0.5836], ["Ga", 0.3384, 0.1665, 0.5841], ["Ga", 0.501, 0.502, 0.5831], ["Ga", 0.6644, 0.829, 0.5843], ["Ga", 0.4977, 0.9998, 0.5838], ["Ga", 0.6722, 0.3337, 0.5854], ["Ga", 0.8308, 0.6654, 0.582], ["Ga", 0.8306, 0.1627, 0.5865], ["N", 0.1681, 0.6648, 0.5696], ["N", 0.3314, 0.9967, 0.5705], ["N", 0.1686, 0.1627, 0.5717], ["N", 0.3334, 0.4989, 0.5698], ["N", 0.4995, 0.8333, 0.5709], ["N", 0.5059, 0.3361, 0.5715], ["N", 0.666, 0.6674, 0.5694], ["N", 0.835, 0.9987, 0.5729], ["N", 0.6678, 0.1651, 0.5711], ["N", 0.8368, 0.4999, 0.5708], ["N", 0.0006, 0.8322, 0.5698], ["N", 0.9977, 0.3258, 0.5711], ["Ga", 0.1671, 0.6666, 0.5296], ["Ga", 0.3331, 0.9994, 0.5301], ["Ga", 0.1667, 0.1654, 0.5306], ["Ga", 0.3335, 0.5003, 0.5298], ["Ga", 0.4999, 0.8334, 0.5304], ["Ga", 0.5015, 0.3341, 0.5306], ["Ga", 0.6665, 0.6672, 0.5296], ["Ga", 0.8339, 0.0003, 0.5312], ["Ga", 0.6673, 0.1667, 0.5306], ["Ga", 0.8336, 0.4998, 0.5302], ["Ga", 0.0003, 0.8337, 0.5299], ["Ga", 0.999, 0.3315, 0.5304], ["N", 0.0, 0.5, 0.5168], ["N", 0.1667, 0.8333, 0.5168], ["N", 0.0, 0.0, 0.5168], ["N", 0.1667, 0.3333, 0.5168], ["N", 0.3333, 0.6667, 0.5168], ["N", 0.3333, 0.1667, 0.5168], ["N", 0.5, 0.5, 0.5168], ["N", 0.6667, 0.8333, 0.5168], ["N", 0.5, 0.0, 0.5168], ["N", 0.6667, 0.3333, 0.5168], ["N", 0.8333, 0.6667, 0.5168], ["N", 0.8333, 0.1667, 0.5168], ["Ga", 0.0, 0.5, 0.4761], ["Ga", 0.1667, 0.8333, 0.4761], ["Ga", 0.0, 0.0, 0.4761], ["Ga", 0.1667, 0.3333, 0.4761], ["Ga", 0.3333, 0.6667, 0.4761], ["Ga", 0.3333, 0.1667, 0.4761], ["Ga", 0.5, 0.5, 0.4761], ["Ga", 0.6667, 0.8333, 0.4761], ["Ga", 0.5, 0.0, 0.4761], ["Ga", 0.6667, 0.3333, 0.4761], ["Ga", 0.8333, 0.6667, 0.4761], ["Ga", 0.8333, 0.1667, 0.4761], ["N", 0.1667, 0.6667, 0.4627], ["N", 0.3333, 1.0, 0.4627], ["N", 0.1667, 0.1667, 0.4627], ["N", 0.3333, 0.5, 0.4627], ["N", 0.5, 0.8333, 0.4627], ["N", 0.5, 0.3333, 0.4627], ["N", 0.6667, 0.6667, 0.4627], ["N", 0.8333, 1.0, 0.4627], ["N", 0.6667, 0.1667, 0.4627], ["N", 0.8333, 0.5, 0.4627], ["N", 0.0, 0.8333, 0.4627], ["N", 1.0, 0.3333, 0.4627], ["Ga", 0.1667, 0.6667, 0.422], ["Ga", 0.3333, 1.0, 0.422], ["Ga", 0.1667, 0.1667, 0.422], ["Ga", 0.3333, 0.5, 0.422], ["Ga", 0.5, 0.8333, 0.422], ["Ga", 0.5, 0.3333, 0.422], ["Ga", 0.6667, 0.6667, 0.422], ["Ga", 0.8333, 1.0, 0.422], ["Ga", 0.6667, 0.1667, 0.422], ["Ga", 0.8333, 0.5, 0.422], ["Ga", 0.0, 0.8333, 0.422], ["Ga", 1.0, 0.3333, 0.422], ["N", 0.0, 0.5, 0.4087], ["N", 0.1667, 0.8333, 0.4087], ["N", 0.0, 0.0, 0.4087], ["N", 0.1667, 0.3333, 0.4087], ["N", 0.3333, 0.6667, 0.4087], ["N", 0.3333, 0.1667, 0.4087], ["N", 0.5, 0.5, 0.4087], ["N", 0.6667, 0.8333, 0.4087], ["N", 0.5, 0.0, 0.4087], ["N", 0.6667, 0.3333, 0.4087], ["N", 0.8333, 0.6667, 0.4087], ["N", 0.8333, 0.1667, 0.4087], ["Ga", 0.0, 0.5, 0.3679], ["Ga", 0.1667, 0.8333, 0.3679], ["Ga", 0.0, 0.0, 0.3679], ["Ga", 0.1667, 0.3333, 0.3679], ["Ga", 0.3333, 0.6667, 0.3679], ["Ga", 0.3333, 0.1667, 0.3679], ["Ga", 0.5, 0.5, 0.3679], ["Ga", 0.6667, 0.8333, 0.3679], ["Ga", 0.5, 0.0, 0.3679], ["Ga", 0.6667, 0.3333, 0.3679], ["Ga", 0.8333, 0.6667, 0.3679], ["Ga", 0.8333, 0.1667, 0.3679], ["N", 0.1667, 0.6667, 0.3546], ["N", 0.3333, 1.0, 0.3546], ["N", 0.1667, 0.1667, 0.3546], ["N", 0.3333, 0.5, 0.3546], ["N", 0.5, 0.8333, 0.3546], ["N", 0.5, 0.3333, 0.3546], ["N", 0.6667, 0.6667, 0.3546], ["N", 0.8333, 1.0, 0.3546], ["N", 0.6667, 0.1667, 0.3546], ["N", 0.8333, 0.5, 0.3546], ["N", 0.0, 0.8333, 0.3546], ["N", 1.0, 0.3333, 0.3546], ["H", 0.3333, 1.0, 0.3333], ["H", 0.1667, 0.1667, 0.3333], ["H", 0.3333, 0.5, 0.3333], ["H", 0.5, 0.8333, 0.3333], ["H", 0.6667, 0.6667, 0.3333], ["H", 0.6667, 0.1667, 0.3333], ["H", 0.8333, 0.5, 0.3333], ["H", 0.0, 0.8333, 0.3333], ["H", 1.0, 0.3333, 0.3333], ["Ga", 0.9988, 0.4998, 0.0009], ["Ga", 0.1662, 0.8346, 0.0006], ["Ga", 0.9963, 0.001, 0.9989], ["Ga", 0.166, 0.3366, 0.0007], ["Ga", 0.3366, 0.6691, 0.0007], ["Ga", 0.3327, 0.17, 0.0004], ["Ga", 0.4995, 0.5017, 0.0018], ["Ga", 0.6663, 0.8362, 0.0011], ["Ga", 0.4992, 0.0008, 0.0004], ["Ga", 0.6638, 0.3358, 0.9996], ["Ga", 0.8315, 0.6681, 0.0013], ["Ga", 0.8313, 0.1655, 0.9994], ["N", 0.1677, 0.6676, 0.013], ["N", 0.3317, 0.0014, 0.0128], ["N", 0.1637, 0.1673, 0.0127], ["N", 0.3339, 0.5025, 0.0144], ["N", 0.5005, 0.8355, 0.0143], ["N", 0.4988, 0.3354, 0.0145], ["N", 0.6672, 0.6693, 0.0138], ["N", 0.8321, 0.001, 0.0141], ["N", 0.6658, 0.1693, 0.0125], ["N", 0.8323, 0.5015, 0.0135], ["N", 0.9996, 0.8354, 0.0131], ["N", 0.9968, 0.3333, 0.0132], ["Ga", 0.1671, 0.6668, 0.054], ["Ga", 0.3333, 0.0004, 0.0539], ["Ga", 0.166, 0.1666, 0.0536], ["Ga", 0.3335, 0.5004, 0.0545], ["Ga", 0.5003, 0.8336, 0.0544], ["Ga", 0.5, 0.3336, 0.0544], ["Ga", 0.6668, 0.6672, 0.0544], ["Ga", 0.8335, 0.0003, 0.0541], ["Ga", 0.6669, 0.1672, 0.0535], ["Ga", 0.8327, 0.4998, 0.0541], ["Ga", 1.0, 0.8342, 0.0539], ["Ga", 0.9992, 0.3329, 0.0539], ["N", 0.0, 0.5, 0.0674], ["N", 0.1667, 0.8333, 0.0674], ["N", 0.0, 0.0, 0.0674], ["N", 0.1667, 0.3333, 0.0674], ["N", 0.3333, 0.6667, 0.0674], ["N", 0.3333, 0.1667, 0.0674], ["N", 0.5, 0.5, 0.0674], ["N", 0.6667, 0.8333, 0.0674], ["N", 0.5, 0.0, 0.0674], ["N", 0.6667, 0.3333, 0.0674], ["N", 0.8333, 0.6667, 0.0674], ["N", 0.8333, 0.1667, 0.0674], ["Ga", 0.0, 0.5, 0.1082], ["Ga", 0.1667, 0.8333, 0.1082], ["Ga", 0.0, 0.0, 0.1082], ["Ga", 0.1667, 0.3333, 0.1082], ["Ga", 0.3333, 0.6667, 0.1082], ["Ga", 0.3333, 0.1667, 0.1082], ["Ga", 0.5, 0.5, 0.1082], ["Ga", 0.6667, 0.8333, 0.1082], ["Ga", 0.5, 0.0, 0.1082], ["Ga", 0.6667, 0.3333, 0.1082], ["Ga", 0.8333, 0.6667, 0.1082], ["Ga", 0.8333, 0.1667, 0.1082], ["N", 0.1667, 0.6667, 0.1215], ["N", 0.3333, 1.0, 0.1215], ["N", 0.1667, 0.1667, 0.1215], ["N", 0.3333, 0.5, 0.1215], ["N", 0.5, 0.8333, 0.1215], ["N", 0.5, 0.3333, 0.1215], ["N", 0.6667, 0.6667, 0.1215], ["N", 0.8333, 1.0, 0.1215], ["N", 0.6667, 0.1667, 0.1215], ["N", 0.8333, 0.5, 0.1215], ["N", 0.0, 0.8333, 0.1215], ["N", 1.0, 0.3333, 0.1215], ["Ga", 0.1667, 0.6667, 0.1622], ["Ga", 0.3333, 1.0, 0.1622], ["Ga", 0.1667, 0.1667, 0.1622], ["Ga", 0.3333, 0.5, 0.1622], ["Ga", 0.5, 0.8333, 0.1622], ["Ga", 0.5, 0.3333, 0.1622], ["Ga", 0.6667, 0.6667, 0.1622], ["Ga", 0.8333, 1.0, 0.1622], ["Ga", 0.6667, 0.1667, 0.1622], ["Ga", 0.8333, 0.5, 0.1622], ["Ga", 0.0, 0.8333, 0.1622], ["Ga", 1.0, 0.3333, 0.1622], ["N", 0.0, 0.5, 0.1756], ["N", 0.1667, 0.8333, 0.1756], ["N", 0.0, 0.0, 0.1756], ["N", 0.1667, 0.3333, 0.1756], ["N", 0.3333, 0.6667, 0.1756], ["N", 0.3333, 0.1667, 0.1756], ["N", 0.5, 0.5, 0.1756], ["N", 0.6667, 0.8333, 0.1756], ["N", 0.5, 0.0, 0.1756], ["N", 0.6667, 0.3333, 0.1756], ["N", 0.8333, 0.6667, 0.1756], ["N", 0.8333, 0.1667, 0.1756], ["Ga", 0.0, 0.5, 0.2163], ["Ga", 0.1667, 0.8333, 0.2163], ["Ga", 0.0, 0.0, 0.2163], ["Ga", 0.1667, 0.3333, 0.2163], ["Ga", 0.3333, 0.6667, 0.2163], ["Ga", 0.3333, 0.1667, 0.2163], ["Ga", 0.5, 0.5, 0.2163], ["Ga", 0.6667, 0.8333, 0.2163], ["Ga", 0.5, 0.0, 0.2163], ["Ga", 0.6667, 0.3333, 0.2163], ["Ga", 0.8333, 0.6667, 0.2163], ["Ga", 0.8333, 0.1667, 0.2163], ["N", 0.1667, 0.6667, 0.2297], ["N", 0.3333, 1.0, 0.2297], ["N", 0.1667, 0.1667, 0.2297], ["N", 0.3333, 0.5, 0.2297], ["N", 0.5, 0.8333, 0.2297], ["N", 0.5, 0.3333, 0.2297], ["N", 0.6667, 0.6667, 0.2297], ["N", 0.8333, 1.0, 0.2297], ["N", 0.6667, 0.1667, 0.2297], ["N", 0.8333, 0.5, 0.2297], ["N", 0.0, 0.8333, 0.2297], ["N", 1.0, 0.3333, 0.2297], ["H", 0.3333, 1.0, 0.2509], ["H", 0.1667, 0.1667, 0.2509], ["H", 0.3333, 0.5, 0.2509], ["H", 0.5, 0.8333, 0.2509], ["H", 0.6667, 0.6667, 0.2509], ["H", 0.6667, 0.1667, 0.2509], ["H", 0.8333, 0.5, 0.2509], ["H", 0.0, 0.8333, 0.2509], ["H", 1.0, 0.3333, 0.2509], ["O", 0.9691, 0.9934, 0.9613], ["Ta", 0.9904, 0.6661, 0.9443], ["O", 0.4299, 0.1189, 0.8596], ["O", 0.5028, 0.2216, 0.7395], ["O", 0.1358, 0.7976, 0.6209], ["O", 0.359, 0.4572, 0.8213], ["O", 0.5365, 0.7717, 0.731], ["O", 0.8316, 0.1428, 0.9618], ["O", 0.6639, 0.9697, 0.9189], ["O", 0.3527, 0.1977, 0.9629], ["O", 0.7484, 0.488, 0.7149], ["O", 0.6419, 0.3511, 0.9624], ["Ta", 0.2159, 0.6837, 0.8864], ["Ta", 0.6711, 0.6756, 0.9354], ["O", 0.3516, 0.3756, 0.9222], ["O", 0.5038, 0.6724, 0.9208], ["O", 0.2684, 0.9271, 0.7224], ["O", 0.0427, 0.6586, 0.9071], ["Ga", 0.1578, 0.9561, 0.6969], ["Ta", 0.9889, 0.7989, 0.6387], ["O", 0.2842, 0.1562, 0.823], ["Ta", 0.5006, 0.6084, 0.7496], ["O", 0.0714, 0.0444, 0.7136], ["Ta", 0.4094, 0.026, 0.7471], ["O", 0.4894, 0.9692, 0.9629], ["O", 0.9593, 0.1359, 0.9083], ["Ta", 0.1492, 0.3388, 0.7731], ["Ta", 0.2006, 0.4815, 0.6421], ["Ga", 0.6135, 0.9601, 0.6993], ["O", 0.8159, 0.654, 0.8062], ["O", 0.9572, 0.2126, 0.8447], ["O", 0.5409, 0.313, 0.6677], ["Ga", 0.7401, 0.4591, 0.8072], ["O", 0.0779, 0.9185, 0.8246], ["O", 0.3151, 0.65, 0.6216], ["O", 0.5884, 0.8356, 0.671], ["O", 0.6406, 0.8292, 0.6227], ["O", 0.6481, 0.5188, 0.9178], ["O", 0.634, 0.6872, 0.846], ["Ta", 0.9319, 0.0776, 0.7253], ["O", 0.261, 0.2501, 0.7767], ["O", 0.888, 0.5505, 0.6565], ["O", 0.2072, 0.5382, 0.9121], ["O", 0.0123, 0.8223, 0.6776], ["Ga", 0.6351, 0.9806, 0.6413], ["O", 0.4536, 0.4202, 0.8723], ["O", 0.3813, 0.1687, 0.6206], ["O", 0.8111, 0.155, 0.6276], ["O", 0.6646, 0.8315, 0.9621], ["O", 0.8022, 0.9529, 0.7506], ["Ta", 0.4454, 0.5596, 0.852], ["Ga", 0.0035, 0.3913, 0.8334], ["O", 0.1823, 0.3857, 0.9642], ["Ta", 0.1407, 0.0415, 0.791], ["O", 0.0178, 0.898, 0.7675], ["O", 0.5039, 0.0115, 0.6223], ["Ta", 0.5428, 0.306, 0.8714], ["Ta", 0.4992, 0.8508, 0.9371], ["O", 0.9863, 0.5208, 0.9624], ["O", 0.8857, 0.683, 0.8619], ["O", 0.3001, 0.5037, 0.759], ["O", 0.4924, 0.4721, 0.725], ["Ta", 0.8488, 0.0208, 0.9372], ["O", 0.8682, 0.9573, 0.852], ["Ta", 0.6086, 0.9151, 0.7682], ["Ta", 0.6188, 0.4188, 0.7453], ["O", 0.366, 0.6779, 0.9624], ["Ga", 0.9899, 0.1103, 0.873], ["Ga", 0.8314, 0.7761, 0.774], ["O", 0.0249, 0.2586, 0.7427], ["Ta", 0.2304, 0.0111, 0.8529], ["Ta", 0.4913, 0.3341, 0.9406], ["O", 0.822, 0.8763, 0.8041], ["O", 0.6613, 0.6101, 0.6699], ["O", 0.0867, 0.414, 0.8001], ["O", 0.2977, 0.0398, 0.7756], ["O", 0.1929, 0.3415, 0.621], ["O", 0.7377, 0.4071, 0.7718], ["O", 0.7049, 0.6514, 0.7505], ["O", 0.7143, 0.3331, 0.6226], ["O", 0.5697, 0.0548, 0.6716], ["Ta", 0.5435, 0.6572, 0.6505], ["O", 0.823, 0.6823, 0.6197], ["O", 0.5068, 0.5146, 0.9629], ["Ta", 0.4601, 0.1326, 0.6512], ["O", 0.5553, 0.7386, 0.783], ["O", 0.5737, 0.368, 0.8285], ["O", 0.8088, 0.8301, 0.9175], ["O", 0.1362, 0.8108, 0.9617], ["O", 0.7307, 0.3786, 0.8774], ["O", 0.062, 0.5217, 0.8633], ["O", 0.0112, 0.9653, 0.6238], ["Ta", 0.3109, 0.5028, 0.9382], ["O", 0.7163, 0.0455, 0.7962], ["O", 0.8653, 0.4379, 0.8286], ["O", 0.4901, 0.237, 0.9082], ["O", 0.5239, 0.4525, 0.7778], ["O", 0.5129, 0.5429, 0.6202], ["O", 0.8298, 0.6707, 0.9609], ["O", 0.3006, 0.0435, 0.6717], ["O", 0.0424, 0.3868, 0.6659], ["O", 0.1416, 0.0757, 0.8751], ["O", 0.0288, 0.4769, 0.6201], ["Ga", 0.4134, 0.3318, 0.8055], ["O", 0.8132, 0.0628, 0.6977], ["Ta", 0.7203, 0.47, 0.6766], ["Ta", 0.8295, 0.7766, 0.8376], ["Ta", 0.869, 0.3469, 0.6456], ["O", 0.2153, 0.8363, 0.8651], ["O", 0.5848, 0.0212, 0.7335], ["O", 0.3438, 0.6445, 0.8639], ["O", 0.0295, 0.1395, 0.7944], ["Ga", 0.8652, 0.0599, 0.8161], ["O", 0.3572, 0.8177, 0.9104], ["Ga", 0.8939, 0.5242, 0.8643], ["O", 0.4401, 0.9157, 0.775], ["O", 0.3622, 0.5443, 0.6665], ["O", 0.7709, 0.3164, 0.6781]]}, "definitions": "The barrier for holes is the channel's valence edge less the insulator's, and that for electrons is the insulator's conduction edge less the channel's. By our own rule, the glass's valence edge passes over one filled level for every 20 anions, which in oxides usually puts it 0.2 to 0.7 eV under the highest, and with nitrogen can put it further. Its conduction edge passes over up to as many empty levels that are spread over fewer than ten atoms.", "run_times": ["r²SCAN and HSE06 on the channel's crystal (4 atoms): 11 s on 16 vCPUs (Intel Xeon).", "melt, quench and vibrations of the glass with PET-MAD, 6 runs (96 atoms): 1,334 to 1,470 s each on 4 vCPUs (AMD EPYC).", "r²SCAN relaxation of the glass in the DFT code, 6 runs (96 atoms): 262 to 1,346 s each on 16 vCPUs (Intel Xeon).", "levels of the glass in the DFT code, once with HSE06 and twice with dielectric-dependent PBE0, 6 runs (96 atoms): 199 to 404 s each on 16 vCPUs (AMD EPYC).", "melt and quench of the insulator on the channel with PET-MAD, 10 runs (286 atoms): 1,028 to 1,871 s each on 16 vCPUs (AMD EPYC, Intel Xeon).", "r²SCAN relaxation of the stack in the DFT code, 10 runs (376 atoms): 336 to 898 s each on 16 vCPUs (AMD EPYC, Intel Xeon)."]}